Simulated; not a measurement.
{"formula": "MnCo2ZnN", "space_group": "P4/mmm", "property": "plasma frequency and Fermi velocity", "method": {"name": "r²SCAN", "program": "The DFT code and BoltzTraP2 26.3.1", "known_error": "In our tests on 28 metals, its plasma frequencies missed the measured ones by 13% in the median and were mostly too high, most of all in the magnets Fe and FeSn, at 1.7 and 2.6 times the measured."}, "notes": ["BoltzTraP2 interpolated the bands from 336 irreducible k-points. The sums over the Fermi surface are at 300 K, without spin–orbit coupling. The plasma frequency is Drude's, unscreened. All electrons are taken to have one mean free path λ, which isn't calculated. Correlations that make electrons heavier are left out.", "These are the figures of the magnetic order that is given, and can change much with that order.", "The remaining notes are on the crystal's structure and ground state.", "r²SCAN can give a metal moments that are too large, or that the real one lacks, and can choose the wrong order.", "r²SCAN puts the magnetic metals Cr, Fe and Co too low in energy beside many of their compounds, so this crystal's energy above the hull may be too high."], "values": {"plasma_frequency_eV": 3.83, "rms_fermi_velocity_1e5_m_per_s": 3.42, "resistivity_times_mean_free_path_1e-16_ohm_m2": 12.7, "lowest_plasma_frequency_eV": 3.15, "highest_plasma_frequency_eV": 4.91, "resistivity_times_mean_free_path_along_best_axis_1e-16_ohm_m2": 7.38, "resistivity_times_mean_free_path_along_worst_axis_1e-16_ohm_m2": 20.0, "spin_polarisation_of_current_percent": 7}, "structure": {"cell": {"a": 3.755, "c": 3.867}, "sites": [["Mn", "1a", 0, 0, 0], ["Co", "2e", 0, 0.5, 0.5], ["Zn", "1c", 0.5, 0.5, 0], ["N", "1b", 0, 0, 0.5]], "relaxed_in": "r²SCAN", "starting_structure": "a calculated one from the Open Quantum Materials Database"}, "ground_state": {"method": "r²SCAN", "program": "dft", "energy_above_hull_meV_per_atom": 87, "magnetic_order": "ferromagnetic"}, "notes_on_the_results": {"notes": ["The plasma frequency is 3.15 eV in the ab plane and 4.91 along c, with a root mean square of 3.83.", "The resistivity times λ is 20.0 × 10⁻¹⁶ Ω m² in the ab plane and 7.38 along c, with a harmonic mean of 12.7.", "The mean plasma frequency is 2.80 eV for the majority spin and 2.61 eV for the minority spin, which add in squares. In these sums the two spins have 0.13 and 0.39 states per eV and atom, with root-mean-square velocities of 5.05 and 2.69 × 10⁵ m/s. With one relaxation time, the current's spin polarisation is 7%, in favour of the majority spin."]}, "run_times": {"this_property": ["r²SCAN single point with band energies (5 atoms, 1,600 k-points, bands at 135 k-points, spin-polarised): 18 s on 4 vCPUs (AMD EPYC).", "r²SCAN single point with band energies, 2 runs (5 atoms, 1,600 k-points, spin-polarised): 9 s (bands at 336 k-points) and 14 s (bands at 320 k-points) on 16 vCPUs (AMD EPYC).", "BoltzTraP2, band interpolation and Boltzmann transport, 2 runs (5 atoms, 7 bands): 12 s (135 irreducible k-points) and 12 s (336 irreducible k-points) on 4 vCPUs (AMD EPYC).", "Together these used 8.9 vCPU-minutes."]}}